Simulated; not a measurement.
{"fragment": "HCl", "formula": "HCl", "covered_by": "O*, 9 in the cell, or 7.2 a nm²", "face": "tetragonal WSi₂(112)", "about": "Part of a network of reactions for the thermal atomic layer deposition of WSi2 on itself. The slab was cut from the crystal at rev-vdW-DF2's lattice (a = 3.226, c = 7.858 Å), and is 8.4 Å thick, with its lowest 57% of atoms held and Si outermost. In rev-vdW-DF2 it had the lowest surface energy of 19 endings of 9 low-index faces that aren't polar, each in its smallest cell, at chemical potentials midway between those of the film's equilibria with its two neighbouring solids. In rev-vdW-DF2's tests of this slab with Cl, CO and an adatom, a finer k-mesh than the energies' moved an energy of adsorption by up to 0.005 eV (0.3%), a wider cell (where the site was the same) by 0.04 eV (2.4%), and more held layers by 0.09 eV (5.5%), where the percentages are of those energies' mean size. Its outer atoms shift off their symmetric places, in patterns that lie within 0.02 eV a cell of one another. The film is taken to be this form of the crystal, though it may grow in another, or be amorphous.", "method": "Plane-wave PAW DFT in our DFT code. rev-vdW-DF2 made the structures and vibrations, from starts that learned potentials proposed, and r²SCAN+rVV10, optB88-vdW and RPBE are single points on those structures. optB88-vdW is close kin to rev-vdW-DF2, so their agreement shows little. RPBE has no dispersion, so it binds large fragments too weakly, to the slab and to each other. A star marks what is adsorbed. Energies are electronic, with no zero-point energy unless they say so. PET-MAD ran with D3 dispersion. The slab is W24Si60, with its lowest 48 atoms held, in a cell of 1.24 nm² by 25 Å, with a dipole correction. Its k-mesh is 2×2 shifted for structures and 3×3 for energies, which are extrapolated from a Gaussian smearing of 0.2 eV. Each energy had a search for lower electronic states. rev-vdW-DF2's also tested for a magnet, and the other methods have spin only where it found one. In a bond or a structure the slab's atoms are marked (s) and the layer's (l), and z is from the slab's highest atom under the layer alone. Atoms count as bonded within 1.22 times the sum of their covalent radii plus 0.1 Å, and hollows of different stacking aren't told apart. Wavenumbers are with the slab held still, so by the reduced mass the stretch of a bond to one of its atoms is too low, by up to about half where that atom is much the lighter. The layer is held still too, so the stretch of a heavy atom's bond to one of its light atoms can be several times too low. The layer's copies are spectators, and whatever the equation names is added to them. Every structure has that same count, which stay whole on the slab but are arranged anew, and its energy is taken against the layer alone, as its own search arranged it, which needn't be the lowest way. What is added can squeeze the spectators into the rest of a small cell, which can cost more than on a wide face at this coverage. Only a metal atom that is added, bare or in a complex, may bond to spectators, and not if one of its ligands is their like. Any other bond to one counts as another species, and so as another step. Whether such a layer would form, or last at a process's temperature, isn't tested here.", "the_layer_alone_in_rev-vdW-DF2": {"copies_by_their_bonds": {"O to 2 Si": 5, "O to 2 Si and 1 W": 4}, "it_rebuilds_the_face": "It moves atoms of the slab by up to about 1.3 Å."}, "known_errors": ["Against 9 binding energies of H, O and small molecules on Ru, Rh and Ir, derived from measurements, the mean absolute error was 0.33 eV (29% of the mean size) in rev-vdW-DF2, 0.49 (43%) in r²SCAN+rVV10, 0.33 (29%) in optB88-vdW and 0.29 (25%) in RPBE. In rev-vdW-DF2, all of them were too strong. RPBE's error is mostly that of NH₃ and two alkanes, which it binds too weakly or not at all. In rev-vdW-DF2, 7 differences between them of over 0.2 eV (0.61 on average) were 25% off, and 100% had the right sign. So rev-vdW-DF2 missed our pass mark (0.2 eV and 25%, with differences under 50% off and 85% right in sign). Trends between faces are barely tested. No measured case had a halogen, a precursor or a large ligand, or was on Mo or a compound.", "That check is of clean faces. Among spectators only two values were checked, water's binding among O on Ru and CO's barrier to burning among O on Rh (with 0.44 of a layer, against the measured 0.5), and the mean absolute error was 0.18 eV (20% of the mean size) in rev-vdW-DF2, 0.33 (37%) in r²SCAN+rVV10, 0.18 (21%) in optB88-vdW and 0.27 (30%) in RPBE. These are too few for a pass.", "A lower arrangement may exist. A fragment that is no step's reactant has seldom had such a start.", "Of 161 random states and tops on covered faces, a search twice as long from another seed found one lower by over 0.1 eV for 29 (18%), by 1.12 eV at most, and only a higher one for 25. It found one for 1 of the 2 that had none.", "In 14 random cases with no spin in the narrower cells, VASP's r²SCAN+rVV10 gave the saddles' heights over their two ends within 0.008 eV of this program's on average (1.0% of their mean size), and 0.04 eV at worst."], "search": "The learned potential PET-MAD relaxed 124 starts, and then 64 changes to the lowest. Some were set aside, as it bonded to a spectator (26 starts); it broke up (24 starts); one of the slab's atoms left its site (3 starts). Another learned potential relaxed the lowest again. DFT relaxed 4 of the proposed structures.", "reaction": "HCl(g) → HCl*", "its_energy_eV": {"covered": {"rev-vdW-DF2": -0.2, "r²SCAN+rVV10": -0.23, "optB88-vdW": -0.24, "RPBE": 0.09, "range": "0.33 eV, 174% of their mean size (0.04 eV without RPBE)", "signs": "differ, but only by RPBE's"}, "clean": {"rev-vdW-DF2": -0.27, "r²SCAN+rVV10": -0.29, "optB88-vdW": -0.3, "RPBE": 0.02}}, "rise_from_the_clean_face_eV": {"rev-vdW-DF2": 0.07, "r²SCAN+rVV10": 0.05, "optB88-vdW": 0.06, "RPBE": 0.07, "range": "0.02 eV, of values near zero (0.02 eV without RPBE)", "signs": "agree"}, "in_rev-vdW-DF2": {"bonded": "it lies clear of the slab", "bonded_on_the_clean_face": "no bond to the slab", "bonds_to_the_slab_Å": "none, and the nearest contact is 2.80 Å", "own_bonds_Å": {"Cl1–H2": 1.31}, "bader_charge_e": -0.05, "bader_charges_e": {"Cl1": -0.3, "H2": 0.26}, "work_function_eV": {"the_layer_alone": 5.04, "with_it": 5.23}, "wavenumbers_cm-1": "18 27 59 251 256 2591", "to_the_nearest_spectators_Å": ["H2–O(l) 3.41", "Cl1–O(l) 3.67", "Cl1–O(l) 3.86"], "structure_Å": "Cl1 0.00 0.00 2.43; H2 0.24 0.60 1.29; O(l) -0.37 3.85 0.42; O(l) -1.87 -1.81 -0.15; O(l) 3.11 0.65 0.23"}, "notes_on_the_results": {"doubts": ["HCl*, with the layer, moves an atom of the slab by about 1.23 Å, so it doesn't simply lie on the face as that was cut."]}, "run_times": ["a search for a fragment's layers with the learned potential PET-MAD (113 atoms): 4,256 s on 16 vCPUs (AMD EPYC).", "anneals by molecular dynamics, and relaxations with a learned potential, and not DFT (93 atoms): 130 s on one shared H100.", "relaxations with a learned potential, and not DFT, 2 runs (93 to 95 atoms): 2 s each on one shared H100.", "rev-vdW-DF2 relaxation of a slab in our DFT code, 9 runs (93 to 95 atoms): 65 to 337 s each on 16 vCPUs (AMD EPYC, Intel Xeon).", "rev-vdW-DF2 single point on a slab in our DFT code, with a search for lower electronic states, 5 runs (93 to 95 atoms): 18 to 374 s each on 16 vCPUs (AMD EPYC, Intel Xeon).", "a search for a fragment's poses with the learned potential PET-MAD (86 atoms): 154 s on 16 vCPUs (AMD EPYC).", "a search for a fragment's poses among spectators with the learned potential PET-MAD (95 atoms): 633 s on 16 vCPUs (Intel Xeon).", "r²SCAN+rVV10 single point on a slab in our DFT code, with a search for lower electronic states, 3 runs (93 to 95 atoms): 179 to 318 s each on 16 vCPUs (AMD EPYC, Intel Xeon).", "optB88-vdW single point on a slab in our DFT code, with a search for lower electronic states, 3 runs (93 to 95 atoms): 53 to 71 s each on 16 vCPUs (AMD EPYC, Intel Xeon).", "RPBE single point on a slab in our DFT code, with a search for lower electronic states, 3 runs (93 to 95 atoms): 30 to 112 s each on 16 vCPUs (AMD EPYC, Intel Xeon).", "rev-vdW-DF2 force constants of an adsorbate by finite differences in our DFT code (95 atoms): 313 s on 16 vCPUs (Intel Xeon)."]}